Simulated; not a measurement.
{"property": "segregation of a dopant, solute or vacancy to a planar fault", "host": "Os", "host_structure": "hcp", "fault": "I2 stacking fault on (0 0 0 1)", "guest": "Pd on a site of Os", "series": ["Guests on sites of Os at the I2 stacking fault on (0 0 0 1) in hcp Os"], "definition": "A segregation energy is that of the cell with the guest at a site, less that with it at the reference, 11.9 Å from the fault's middle. A negative one means that the fault binds the guest.", "method": "r²SCAN, with plane waves and PAW, in a fixed periodic cell of 144 sites, in which the faults lie 26 Å apart and the guest 9.5 Å from its images. The learned potential PET-MAD, which knows no charge, relaxed 15 starts, with the guest or its neighbours pushed off each site. r²SCAN relaxed every atom, from each ideal site, keeping each start's symmetry. The plane waves faded out smoothly about a cutoff of 540 eV, with Gaussian smearing of 0.2 eV, and energies are taken to zero width. It was relaxed on 4×4×1 k-points, and its energy is on 7×7×2. The DFT code's search for lower electronic states ran on each final structure, on the coarser mesh, and included magnetic ones. PBEsol and RPBE repeated the main sites as single points on r²SCAN's structures, at 360 and 360 eV. The structures were scaled by 0.997 for PBEsol and 1.010 for RPBE, which brings the pure host to that functional's own volume. There is no spin–orbit coupling, and no vibration or temperature. Neighbours are listed out to 3.26 Å, or to 1.22 times the nearest one's distance if that is more.", "known_errors": "No segregation energy has been checked directly. The changes that they imply in an intrinsic fault's energy missed their check against four measured alloys of Cu and Ag, with 5 to 10% of solute: all fell, as measured, but the median error was 75% (8 mJ/m²), and the three of Cu fell too far. Wider or longer cells, or denser k-meshes, moved the energies of ten substitutional solutes in nonmagnetic elemental metals by 0.005 eV (5%) on average, and at most by 0.02. Larger cells weren't tried in compounds. A search with three times the starts and no symmetry changed one of 13 cases drawn at random, none of them an interstitial, by over 0.01 eV. That was Ni in TiN, by 0.06, which can leave its site in several directions. A metal's expansion is an estimate, corrected by the finer mesh's stress and a guessed stiffness, and can differ by 0.05 Å from its relaxed structure's.", "doubts": ["Some of these results are doubtful; see the notes after them."], "segregation_energy_on_the_site_nearest_the_fault's_middle_eV": {"r2SCAN": -0.525, "PBEsol": -0.473, "RPBE": -0.488}, "agreement": "The methods agree on the sign. They span 0.052, or 10% of their mean size.", "sites": [{"height_ang": -1.13, "segregation_energy_eV": {"r2SCAN": -0.525, "PBEsol": -0.473, "RPBE": -0.488}, "r2SCAN": {"without_the_guest": {"stacking": "cubic", "neighbours_ang": "3 Os at 2.678, 6 Os at 2.738, 3 Os at 2.753", "bader_charge_e": -0.02}, "neighbours_ang": "3 Os at 2.718, 2 Os at 2.764, 1 Os at 2.771, 6 Os at 2.784", "move_off_the_site_ang": 0.03, "bader_charge_e": -0.17, "segregation_on_the_coarser_mesh_eV": -0.576}}, {"height_ang": -3.29, "segregation_energy_eV": {"r2SCAN": -0.072, "PBEsol": -0.06, "RPBE": -0.066}, "r2SCAN": {"without_the_guest": {"stacking": "hexagonal", "neighbours_ang": "3 Os at 2.661, 3 Os at 2.678, 6 Os at 2.738", "bader_charge_e": 0.02}, "neighbours_ang": "3 Os at 2.707, 3 Os at 2.734, 6 Os at 2.748", "move_off_the_site_ang": 0.02, "bader_charge_e": -0.17, "segregation_on_the_coarser_mesh_eV": -0.078}}, {"height_ang": -5.43, "segregation_energy_eV": {"r2SCAN": 0.053}, "r2SCAN": {"without_the_guest": {"stacking": "hexagonal", "neighbours_ang": "3 Os at 2.661, 3 Os at 2.684, 6 Os at 2.738", "bader_charge_e": 0.0}, "neighbours_ang": "3 Os at 2.690, 3 Os at 2.704, 6 Os at 2.756", "move_off_the_site_ang": 0.01, "bader_charge_e": -0.18, "segregation_on_the_coarser_mesh_eV": 0.045}}, {"height_ang": -9.76, "segregation_energy_eV": {"r2SCAN": -0.038}, "r2SCAN": {"without_the_guest": {"stacking": "hexagonal", "neighbours_ang": "6 Os at 2.675, 6 Os at 2.738", "bader_charge_e": 0.0}, "neighbours_ang": "6 Os at 2.706, 6 Os at 2.752", "move_off_the_site_ang": 0.0, "bader_charge_e": -0.18, "segregation_on_the_coarser_mesh_eV": -0.04}}, {"height_ang": -11.91, "role": "the reference", "stands_at_eV": 0.0, "r2SCAN": {"without_the_guest": {"stacking": "hexagonal", "neighbours_ang": "3 Os at 2.673, 3 Os at 2.678, 6 Os at 2.738", "bader_charge_e": 0.0}, "neighbours_ang": "6 Os at 2.703, 6 Os at 2.755", "move_off_the_site_ang": 0.0, "bader_charge_e": -0.18}}], "change_in_the_fault's_energy_for_each_percent_of_those_sites_mJ_per_m2": {"about": "It's an estimate for dilute guests spread at random, with no segregation. One part sums the energies on the 6 atomic planes of Os nearest the fault, and is uncertain by about 5.6, from the reference alone. The other is from the fault's own stress, as each per cent changes the lattice by +0.015%, taken as alike along all axes.", "r2SCAN": -26.1, "its_parts": {"from_the_sites": -26.8, "from_the_lattice": 0.8}}, "relaxation_volume_at_the_reference_from_the_cell's_pressure_r2SCAN_ang3": 0.6, "clean_fault_r2SCAN": {"energy_mJ_per_m2": 810, "expansion_along_the_normal_ang": 0.08, "volume_for_each_site_ang3": 14.06}, "perfect_crystal_r2SCAN": {"space_group": "P6_3/mmc (194)", "unstrained_cell_to_which_the_indices_refer": {"a_ang": 2.738, "b_ang": 2.738, "c_ang": 4.318, "alpha": 90.0, "beta": 90.0, "gamma": 120.0}, "bulk_modulus_at_fixed_shape_and_sites_GPa": 427}, "structures_r2SCAN": {"about": "The atoms are those nearest the guest, in Å from it, with z along the fault's normal.", "cell_ang": [[8.214, -4.743, 0.0], [0.0, 9.485, 0.0], [-1.369, -0.79, 25.987]], "at_a_height_of_-1.13_ang": ["Pd 0.000 0.000 0.000", "Os -1.364 -0.788 -2.213", "Os 0.005 1.582 -2.211", "Os 1.372 -0.787 -2.211", "Os 0.007 -1.607 2.249", "Os -1.388 0.810 2.249", "Os 1.403 0.810 2.248", "Os 1.405 -2.402 -0.031", "Os -1.378 2.418 -0.031", "Os 1.380 2.418 -0.031", "Os 2.784 -0.014 -0.031", "Os -1.405 -2.405 -0.031", "Os -2.785 -0.014 -0.031", "Os 0.004 -3.145 -2.188", "Os -2.722 1.576 -2.188", "Os -2.714 -1.567 2.209", "Os 2.732 1.577 -2.188", "Os 2.730 -1.567 2.207", "Os 0.008 3.148 2.207", "Os 0.003 0.002 -4.345", "Os -1.366 -0.788 4.383", "Os 0.003 1.582 4.382", "Os 1.372 -0.788 4.382", "Os -1.352 -3.938 2.226", "Os -4.087 0.798 2.226", "Os 1.369 -3.939 2.226", "Os -2.726 3.155 2.226", "Os -1.365 3.957 -2.202", "Os 2.745 -3.161 -2.202", "Os 4.115 -0.789 -2.202"], "at_the_reference": ["Pd 0.000 0.000 0.000", "Os 1.371 0.792 2.190", "Os -0.001 -1.584 2.190", "Os 0.000 -1.583 -2.191", "Os -1.372 0.791 2.190", "Os -1.371 0.791 -2.191", "Os 1.373 0.793 -2.191", "Os 1.383 2.383 0.002", "Os 2.755 0.006 0.002", "Os -1.372 -2.388 0.002", "Os 1.373 -2.389 0.002", "Os -2.755 0.006 0.002", "Os -1.382 2.383 0.002", "Os 2.732 -1.578 2.151", "Os 2.733 -1.577 -2.152", "Os 0.000 3.155 2.151", "Os 0.000 3.155 -2.152", "Os -2.733 -1.578 2.152", "Os -2.733 -1.578 -2.152", "Os 0.002 0.001 -4.320", "Os 0.000 0.000 4.323", "Os 1.369 -3.957 2.161", "Os -2.743 3.164 2.161", "Os -1.370 -3.957 2.161", "Os 1.370 -3.957 -2.162", "Os -4.112 0.792 2.161", "Os -2.742 3.165 -2.162", "Os 2.743 3.165 -2.162", "Os 4.113 0.793 -2.162", "Os -4.107 -2.371 0.003"]}, "notes_on_the_results": {"doubts": ["The two farthest sites differ by 0.038 eV, or 7% of the largest energy near the fault, so the reference is that uncertain."]}, "run_times": ["r²SCAN relaxation of the perfect crystal, in the DFT code (2 atoms): 24 s on 8 vCPUs (AMD EPYC).", "r²SCAN relaxation of a fault, with single points of it and of the perfect crystal, in the DFT code (12 atoms): 602 s on 16 vCPUs (AMD EPYC 9755).", "a search of a guest's sites and forms on the learned potential PET-MAD (144 atoms): 54 s on 16 vCPUs (AMD EPYC).", "r²SCAN runs of the wide cell without a guest, in the DFT code, 2 runs (144 atoms): 226 to 1,464 s each on 16 vCPUs (AMD EPYC 9755, Intel Xeon 6975P-C).", "r²SCAN relaxation and single point of a guest at one site, in the DFT code, 5 runs (144 atoms): 2,820 to 8,064 s each on 16 vCPUs (AMD EPYC, Intel Xeon, Intel Xeon Platinum 8488C).", "PBEsol search for the perfect crystal's volume, in the DFT code (2 atoms): 12 s on 8 vCPUs (AMD EPYC).", "PBEsol single points on r²SCAN's structures, in the DFT code, 3 runs (144 atoms): 1,576 to 1,589 s each on 16 vCPUs (AMD EPYC 9755, Intel Xeon 6975P-C).", "RPBE search for the perfect crystal's volume, in the DFT code (2 atoms): 15 s on 8 vCPUs (AMD EPYC).", "RPBE single points on r²SCAN's structures, in the DFT code, 3 runs (144 atoms): 993 to 1,637 s each on 16 vCPUs (AMD EPYC 9755, Intel Xeon 6975P-C)."]}